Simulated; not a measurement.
{"formula": "Mg2Ag3Sn2", "space_group": "Immm", "property": "Bader charges", "method": {"name": "r²SCAN, with Bader's analysis of the density", "program": "our DFT code", "known_error": "In our tests on over 100 crystals, our DFT code's and VASP's mean charges of an element differed by 0.01 e in the median, and by about 0.3 e at most, in perchlorates, where our DFT code's match a calculation with all the electrons."}, "notes": ["Sites are numbered by element in the order of the structure's list, and are given only where an element's atoms differ by 0.05 e or more.", "A Bader charge is not an oxidation state: in a salt it's usually smaller, and in an alloy it also counts how the atoms share the space.", "Our own script averages the atoms' charges, and gives any maximum of the density on a bond between two like atoms of a non-metal or metalloid to those atoms.", "Electrons between the atoms, as in an electride, count as an atom's unless the density has a maximum there.", "The values leave out spin–orbit coupling.", "The remaining notes are on the crystal's structure and ground state.", "r²SCAN puts grey tin, the reference for Sn, about 0.1 eV per atom too far below white tin, the metal (against the real difference in Mehl et al., arXiv:2010.07168). So a metal's formation energy can be about 0.1 eV too high for each Sn atom, as our fit to measured intermetallics also finds, with a wide scatter. That changes its energy above the hull only where elemental Sn is a competing phase."], "structure": {"cell": {"a": 4.469, "b": 4.439, "c": 14.996}, "sites": [["Mg", "4i", 0, 0, 0.1166], ["Ag", "2b", 0, 0.5, 0.5], ["Ag", "4j", 0.5, 0, 0.2587], ["Sn", "4i", 0, 0, 0.3793]], "relaxed_in": "r²SCAN", "starting_structure": "a calculated one from the Alexandria database"}, "values": {"mean_charges_e": {"Mg": 1.53, "Ag": -0.83, "Sn": -0.3}, "charges_of_unlike_sites_e": {"Ag1": -1.17, "Ag2": -0.65}, "mean_basin_volumes_Å3": {"Mg": 7.3, "Ag": 25.6, "Sn": 28.6}}, "ground_state": {"method": "r²SCAN", "program": "our DFT code", "energy_above_hull_meV_per_atom": 85, "magnetic_order": "none"}, "run_times": {"this_property": ["Our DFT code, r²SCAN single point with Bader charges (7 atoms, 576 k-points): 26 s on 4 vCPUs (AMD EPYC)."]}}